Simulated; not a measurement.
{"formula": "Na2RaU2O7", "space_group": "I4/mmm", "property": "band gap", "method": {"name": "HSE06, without phonons or spin–orbit coupling", "program": "dft", "known_error": "We have no test on such magnets, and in our tests on four magnetic dioxides of actinides HSE06 missed the measured gap by 0.3 eV on average."}, "notes": ["Whether the gap is direct is judged in the zone of the magnetic cell, which is twice as large as the crystal's primitive cell and folds its bands.", "Spin–orbit coupling, which is left out, splits a partly filled f shell, and may change this gap markedly.", "The remaining notes are on the crystal's structure and ground state.", "Nearly all the compounds of Ra from which the hull is built are copies of like elements' compounds, so a missing competing phase is likelier than usual.", "The ground state's moments on uranium are the spins alone, without the orbital moments that spin–orbit coupling brings. The real moments on uranium, and their order, may be quite different, or they may vanish.", "r²SCAN+U can choose the wrong magnetic order, or give one to a crystal that really has none."], "structure": {"cell": {"a": 4.394, "c": 19.942}, "sites": [["Na", "4d", 0, 0.5, 0.25], ["Ra", "2a", 0, 0, 0], ["U", "4e", 0, 0, 0.389], ["O", "2b", 0, 0, 0.5], ["O", "4e", 0, 0, 0.2886], ["O", "8g", 0, 0.5, 0.1023]], "relaxed_in": "r²SCAN+U (U = 1 eV on uranium)", "starting_structure": "a guess, made by putting other elements into another crystal's structure, with its cell estimated from like compounds, by learned potentials and a fit to DFT's volumes"}, "values": {"band_gap_eV": 3.81, "gap_type": "indirect", "least_direct_gap_eV": 3.84, "band_gap_with_spin_orbit_eV": null, "sizes_of_the_largest_moments_within_atomic_spheres_μB": {"U": 0.84}}, "ground_state": {"method": "r²SCAN+U", "program": "dft", "energy_above_hull_meV_per_atom": 3, "band_gap_eV": 2.49, "band_gap_with_spin_orbit_eV": 2.04, "magnetic_order": "antiferromagnetic"}, "notes_on_the_results": {"notes": ["HSE06 with spin–orbit coupling isn't set up here for magnets. The change that the coupling makes in r²SCAN+U would leave a gap of 3.36 eV, but what it does to this partly filled shell there needn't hold in HSE06."]}, "run_times": {"this_property": ["HSE06 single point with band energies, 2 runs (24 atoms, 15 k-points, bands at 2 k-points, spin-polarised): 3.0 to 3.2 min each on 32 vCPUs (Intel Xeon).", "PBEsol+U single point, 2 runs (24 atoms, 15 k-points, spin-polarised): 35 s each on 4 vCPUs (Intel Xeon).", "PBEsol+U search for the lowest filling of the orbitals (24 atoms, 15 k-points, spin-polarised, light settings): 27 s on 4 vCPUs (Intel Xeon).", "Together these used 3.4 vCPU-hours."]}}